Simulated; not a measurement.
{"formula": "Ca3Ag5F12", "space_group": "P-62m", "property": "magnetic moments under pressure", "method": {"name": "r²SCAN, from cells of slightly less and more volume with the shape and atoms relaxed, at 0 K", "program": "dft", "known_error": "In our tests of r²SCAN on three strongly magnetic metals, the net moment's fall with pressure was within 12% of the measured one in two of them, but three times too small in YFe₂, and in 29 crystals whose d ln m/d ln V was 1 or more, another meta-GGA found no magnetic order in half, and typically differed by a factor of two in the rest."}, "notes": ["The remaining notes are on the crystal's structure and ground state.", "Without a U, r²SCAN can turn an insulating oxide or halide with moments into a metal.", "r²SCAN can give a metal moments that are too large, or that the real one lacks, and can choose the wrong order."], "caution": "Some of these results are doubtful; see the notes after them.", "structure": {"cell": {"a": 9.497, "c": 3.675}, "sites": [["Ag", "2c", "1/3", "2/3", 0], ["Ag", "3f", 0.2715, 0, 0], ["Ca", "3g", 0.6398, 0, 0.5], ["F", "3f", 0.5163, 0, 0], ["F", "3f", 0.8039, 0, 0], ["F", "6k", 0.1906, 0.4571, 0.5]], "relaxed_in": "r²SCAN", "starting_structure": "a calculated one from the Alexandria database"}, "values": {"log_moment_slope_with_log_volume": -0.03, "hydrostatic_bulk_modulus_GPa": 67.2}, "ground_state": {"method": "r²SCAN", "program": "dft", "energy_above_hull_meV_per_atom": 91, "magnetic_order": "ferromagnetic", "kind_of_order_is_decided_in_this_method": false}, "notes_on_the_results": {"notes": ["With 2% less and more volume (steps of 0.02 in ln V), and the shape and atoms relaxed, in the same magnetic order, the pressure changes by +1.41 and −1.28 GPa, which is a bulk modulus of 67.2 GPa. Each 1% of volume changes a by 0.46% and c by 0.08%.", "The integral of the spin density's size, which is 0.06 μB per atom, changes by +0.06% when squeezed and by −0.07% when stretched, so d ln m/d ln V is −0.03. The net moment doesn't change.", "Its elastic constants didn't settle whether the structure is mechanically stable, and these results are for it with its symmetry kept.", "The remaining notes are on the crystal's structure and ground state.", "The magnetic order is undecided, since the lowest states are too close to rank with confidence."]}, "run_times": {"this_property": ["r²SCAN relaxation in a fixed cell, 5 runs (20 atoms, 378 k-points, spin-polarised): from 39 s (1 step) to 83 s (4 steps) on 16 vCPUs (AMD EPYC), summing to 5.7 min."]}}